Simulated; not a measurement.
{"formula": "Sn2SiF8", "space_group": "C2/m", "property": "lattice thermal conductivity", "of": {"temperature_K": 300}, "method": {"name": "harmonic phonons by finite displacements in r²SCAN+rVV10", "program": "Our DFT code for the forces and phonopy 4.13 for the interpolation, with our own scripts for the force constants and sums", "known_error": "In our tests of r²SCAN, 11 of 136 crystals with a measured structure had an imaginary mode, and in 7 crystals whose lowest mode was at 20i to 73i cm⁻¹, VASP's lay within 9 cm⁻¹ of it."}, "notes": ["Wavevectors q are in the reciprocal axes of the conventional cell.", "The values leave out spin–orbit coupling.", "The remaining notes are on the crystal's structure and ground state.", "The gap of a halide in r²SCAN+rVV10 is typically 25 to 35% too narrow, by our tests."], "caution": "Some of these results are doubtful; see the notes after them.", "values": {"conductivity_W_per_m_K": null}, "structure": {"cell": {"a": 9.363, "b": 6.965, "c": 5.282, "beta": 105.7}, "sites": [["Sn", "4i", 0.3515, 0, 0.7142], ["Si", "2a", 0, 0, 0], ["F", "4i", 0.1092, 0, 0.7936], ["F", "4i", 0.402, 0, 0.1254], ["F", "8j", 0.1086, 0.1716, 0.1867]], "relaxed_in": "r²SCAN+rVV10", "starting_structure": "a calculated one from the Alexandria database"}, "ground_state": {"method": "r²SCAN+rVV10", "program": "our DFT code", "energy_above_hull_meV_per_atom": 25, "magnetic_order": "none"}, "notes_on_the_results": {"notes": ["No conductivity was calculated, since the Boltzmann equation needs every phonon to be real.", "There are imaginary modes at 5 of the 6 wavevectors that were calculated. The lowest calculated mode is 41i cm⁻¹ at q = (0, 0, 1/2). It has 100% of its kinetic energy on F. F moves furthest. So the crystal would distort at 0 K, unless zero-point motion prevents it. Heat can make such a structure stable, which harmonic phonons can't show."]}, "run_times": {"this_property": ["Our DFT code, r²SCAN+rVV10 single point, 23 runs (11 atoms, 64 k-points): 7 to 12 s each on 4 vCPUs (AMD EPYC), summing to 3.5 min.", "Our DFT code, r²SCAN+rVV10 single point, 69 runs (22 atoms, 32 k-points): 6 to 11 s each on 16 vCPUs (AMD EPYC), summing to 9.7 min.", "Our DFT code, r²SCAN DFPT permittivity and Born charges with their ground state (11 atoms, 60 k-points, further k-points of its own for the field's response): 10 s on 16 vCPUs (AMD EPYC).", "phonopy, phonon spectrum and thermal properties from given force constants (11 atoms): 4 s on 4 vCPUs (AMD EPYC).", "phonopy, phonon density of states from given force constants (11 atoms): 3 s on 4 vCPUs (AMD EPYC).", "Together these used 2.9 vCPU-hours."]}}